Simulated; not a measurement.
{"series": "Ions by the loss of PH3 from GaHₙ(PH3), in the gas", "what_changes": "the number of H ligands, n", "about": "These values are gathered from the members' own records, and the series may have further members that aren't given here. A pair of members is compared in the methods that have both. The methods disagree on it if two put it in opposite orders, each by more than any stated margin, and it's otherwise too close to tell if one is within that margin. Signs are counted likewise. A percentage is null where the mean size is within the margin. Agreement between methods doesn't show that they're right.", "quantities": [{"quantity": "the threshold at 0 K of dissociative ionisation, in eV", "methods_and_checks": ["A threshold is the least energy that an electron has to bring for the parts at rest, with no barrier or resonance calculated, and a negative one means that the step gives out energy. Single points in PySCF, in a triple-zeta basis with diffuse functions (quadruple zeta for CCSD(T)), on ωB97X-D3(BJ) structures, with a shared spin–orbit shift and, unless the value is vertical, zero-point energy. A member may never have been made. Each ion has the lowest form that any start reached. Other isomers weren't searched for, and may lie lower. The check that follows covers only the members that are marked as within it. On 16 measured thresholds of dissociative ionisation (of halomethanes, three hydrides and three carbonyls), ωB97M-V is off by a mean of 0.25 eV (2.1%), which passes the limit of 3% that was set beforehand, as do its trends."], "members": [{"member": "e⁻ + Ga(PH3) → Ga⁺ + PH3 + 2 e⁻", "ωB97M-V": 6.05, "PBE0-D3(BJ)": 6.37, "r²SCAN-D4": 6.54, "B2GP-PLYP-D3(BJ)": 6.2, "CCSD(T)": 6.13}, {"member": "e⁻ + GaH(PH3) → GaH⁺ + PH3 + 2 e⁻", "ωB97M-V": 8.63, "PBE0-D3(BJ)": 8.67, "r²SCAN-D4": 8.66, "B2GP-PLYP-D3(BJ)": 8.61, "CCSD(T)": 8.67}, {"member": "e⁻ + GaH2(PH3) → GaH2⁺ + PH3 + 2 e⁻", "ωB97M-V": 7.35, "PBE0-D3(BJ)": 7.6, "r²SCAN-D4": 7.76, "B2GP-PLYP-D3(BJ)": 7.45, "CCSD(T)": 7.45}, {"member": "e⁻ + GaH3(PH3) → GaH3⁺ (as loosely held pieces) + PH3 + 2 e⁻", "note": "GaH3⁺ has 1 stretched or broken Ga–H bond (2.17 Å). Without the long bond, its pieces are GaH2 (Hirshfeld charge +0.82) and H (Hirshfeld charge +0.18). So this value isn't comparable with an intact ion's.", "ωB97M-V": 10.67, "PBE0-D3(BJ)": 10.63, "r²SCAN-D4": 10.72, "B2GP-PLYP-D3(BJ)": 10.65, "CCSD(T)": 10.75}], "agreement": {"margin": 0.05, "all methods": {"on_each_member's_sign": {"agree": 4, "disagree": 0}, "on_each_pair's_order": {"agree": 6, "disagree": 0}}, "PBE0-D3(BJ) against ωB97M-V": {"on_each_member's_sign": {"agree": 4, "disagree": 0}, "on_each_pair's_order": {"agree": 6, "disagree": 0}, "mean_difference": 0.143, "mean_absolute_difference_as_percent_of_the_mean_size": 2.0, "mean_absolute_difference_in_changes_between_members_as_percent_of_their_mean_size": 8.5}, "r²SCAN-D4 against ωB97M-V": {"on_each_member's_sign": {"agree": 4, "disagree": 0}, "on_each_pair's_order": {"agree": 6, "disagree": 0}, "mean_difference": 0.245, "mean_absolute_difference_as_percent_of_the_mean_size": 3.0, "mean_absolute_difference_in_changes_between_members_as_percent_of_their_mean_size": 11.5}, "B2GP-PLYP-D3(BJ) against ωB97M-V": {"on_each_member's_sign": {"agree": 4, "disagree": 0}, "on_each_pair's_order": {"agree": 6, "disagree": 0}, "mean_difference": 0.0525, "mean_absolute_difference_as_percent_of_the_mean_size": 0.9, "mean_absolute_difference_in_changes_between_members_as_percent_of_their_mean_size": 4.2}, "CCSD(T) against ωB97M-V": {"on_each_member's_sign": {"agree": 4, "disagree": 0}, "on_each_pair's_order": {"agree": 6, "disagree": 0}, "mean_difference": 0.075, "mean_absolute_difference_as_percent_of_the_mean_size": 0.9, "mean_absolute_difference_in_changes_between_members_as_percent_of_their_mean_size": 1.2}}}, {"quantity": "the threshold at 0 K of dissociative attachment, with the electron on what remains, in eV", "methods_and_checks": ["A threshold is the least energy that an electron has to bring for the parts at rest, with no barrier or resonance calculated, and a negative one means that the step gives out energy. Single points in PySCF, in a triple-zeta basis with diffuse functions (quadruple zeta for CCSD(T)), on ωB97X-D3(BJ) structures, with a shared spin–orbit shift and, unless the value is vertical, zero-point energy. A member may never have been made. Each ion has the lowest form that any start reached. Other isomers weren't searched for, and may lie lower. Thresholds of attachment aren't checked against measurements."], "members": [{"member": "e⁻ + Ga(PH3) → Ga⁻ + PH3", "note": "One determinant may give only part of the spin–orbit lowering of the free Ga⁻, so thresholds that produce it may be too high.", "ωB97M-V": -0.04, "PBE0-D3(BJ)": 0.0, "r²SCAN-D4": -0.04, "B2GP-PLYP-D3(BJ)": 0.08, "CCSD(T)": -0.1}, {"member": "e⁻ + GaH(PH3) → GaH⁻ + PH3", "ωB97M-V": 0.13, "PBE0-D3(BJ)": 0.1, "r²SCAN-D4": 0.02, "B2GP-PLYP-D3(BJ)": 0.19, "CCSD(T)": 0.07}, {"member": "e⁻ + GaH2(PH3) → GaH2⁻ + PH3", "ωB97M-V": -0.79, "PBE0-D3(BJ)": -0.57, "r²SCAN-D4": -0.51, "B2GP-PLYP-D3(BJ)": -0.57, "CCSD(T)": -0.74}, {"member": "e⁻ + GaH3(PH3) → GaH3⁻ + PH3", "ωB97M-V": 0.18, "PBE0-D3(BJ)": 0.19, "r²SCAN-D4": 0.11, "B2GP-PLYP-D3(BJ)": 0.3, "CCSD(T)": 0.17}], "agreement": {"margin": 0.05, "all methods": {"on_each_member's_sign": {"agree": 2, "disagree": 1, "too_close_to_tell": 1}, "on_each_pair's_order": {"agree": 5, "disagree": 0, "too_close_to_tell": 1}}, "PBE0-D3(BJ) against ωB97M-V": {"on_each_member's_sign": {"agree": 3, "disagree": 0, "too_close_to_tell": 1}, "on_each_pair's_order": {"agree": 5, "disagree": 0, "too_close_to_tell": 1}, "mean_difference": 0.06, "mean_absolute_difference_as_percent_of_the_mean_size": 26.3, "mean_absolute_difference_in_changes_between_members_as_percent_of_their_mean_size": 25.3}, "r²SCAN-D4 against ωB97M-V": {"on_each_member's_sign": {"agree": 2, "disagree": 0, "too_close_to_tell": 2}, "on_each_pair's_order": {"agree": 5, "disagree": 0, "too_close_to_tell": 1}, "mean_difference": 0.025, "mean_absolute_difference_as_percent_of_the_mean_size": 40.4, "mean_absolute_difference_in_changes_between_members_as_percent_of_their_mean_size": 40.3}, "B2GP-PLYP-D3(BJ) against ωB97M-V": {"on_each_member's_sign": {"agree": 3, "disagree": 0, "too_close_to_tell": 1}, "on_each_pair's_order": {"agree": 5, "disagree": 0, "too_close_to_tell": 1}, "mean_difference": 0.13, "mean_absolute_difference_as_percent_of_the_mean_size": 45.6, "mean_absolute_difference_in_changes_between_members_as_percent_of_their_mean_size": 15.6}, "CCSD(T) against ωB97M-V": {"on_each_member's_sign": {"agree": 3, "disagree": 0, "too_close_to_tell": 1}, "on_each_pair's_order": {"agree": 5, "disagree": 0, "too_close_to_tell": 1}, "mean_difference": -0.02, "mean_absolute_difference_as_percent_of_the_mean_size": 15.8, "mean_absolute_difference_in_changes_between_members_as_percent_of_their_mean_size": 12.3}}}]}